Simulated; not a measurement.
{"formula": "Li3AlH6", "space_group": "R-3", "property": "dielectric response", "method": {"name": "r²SCAN perturbation theory, at 0 K", "program": "dft", "known_error": "In our tests against measurements, in r²SCAN, electronic permittivities of main-group and closed-shell compounds were typically 4% too high (65 crystals), and static ones under 20 were 4% off (85, mostly measured at room temperature)."}, "notes": ["The indices and the reflectance, at normal incidence, hold well below the gap and above the vibrations, and the polarisability is by Clausius and Mossotti's relation. A single permittivity is a mean over directions, and the single index and the reflectance follow from the mean electronic permittivity. The principal indices are listed lowest first, and the birefringence is their spread.", "Tensors have x along a and y in the plane of a and b, and a Born tensor is that of the atom at its site's listed position, with a row for each direction of the field. An element's sites are numbered in the structure's order.", "The listed frequencies are harmonic, at Γ and transverse, with each degenerate set given once. Stability away from Γ wasn't calculated.", "The remaining notes are on the crystal's structure and ground state.", "The gap in r²SCAN is typically 20 to 30% too narrow, by our tests."], "values": {"static_permittivity": 8.98, "electronic_permittivity": 3.47, "ionic_permittivity": 5.51, "refractive_index": 1.86, "principal_refractive_indices": [1.844, 1.873, 1.873], "birefringence": 0.029, "reflectance_below_the_gap": 0.091, "electronic_polarisability_Å3_per_formula_unit": 9.34, "static_permittivity_tensor": [[9.58, 0, 0], [0, 9.58, 0], [0, 0, 7.79]], "electronic_permittivity_tensor": [[3.51, 0, 0], [0, 3.51, 0], [0, 0, 3.4]], "born_charges_e": [{"site": "Li", "mean": 1.02, "tensor": [[0.95, 0, -0.02], [0.01, 1.12, -0.01], [-0.09, 0.04, 0.98]]}, {"site": "Al1", "mean": 2.1, "tensor": [[2.02, 0.02, 0], [-0.02, 2.02, 0], [0, 0, 2.25]]}, {"site": "Al2", "mean": 2.08, "tensor": [[2.23, 0.03, 0], [-0.03, 2.23, 0], [0, 0, 1.76]]}, {"site": "H1", "mean": -0.85, "tensor": [[-0.8, 0.1, -0.12], [0.08, -0.94, 0.2], [-0.07, 0.19, -0.82]]}, {"site": "H2", "mean": -0.86, "tensor": [[-0.74, 0.08, -0.07], [0.1, -1.01, 0.17], [-0.03, 0.18, -0.84]]}], "infrared_active_frequencies_cm-1": [198, 199, 247, 280, 295, 325, 360, 389, 789, 792, 831, 854, 859, 890, 982, 1023, 1356, 1423, 1461, 1482], "permittivity_that_each_adds": [0.11, 0.0, 0.04, 0.02, 0.16, 0.99, 0.64, 0.32, 0.29, 1.04, 0.82, 0.35, 0.18, 0.12, 0.04, 0.01, 0.06, 0.21, 0.04, 0.08], "other_optical_frequencies_cm-1": [255, 275, 280, 331, 373, 375, 539, 578, 605, 659, 993, 1001, 1021, 1062, 1392, 1462, 1659, 1665], "highest_polar_longitudinal_frequency_cm-1": 1574}, "measured": ["Measured: highest zone-centre phonon 1604 cm⁻¹ (Raman)."], "structure": {"cell": {"a": 7.984, "c": 9.411}, "sites": [["Li", "18f", 0.0431, 0.2685, 0.2078], ["Al", "3a", 0, 0, 0], ["Al", "3b", 0, 0, 0.5], ["H", "18f", 0.0227, 0.1828, 0.8883], ["H", "18f", 0.027, 0.195, 0.4003]], "relaxed_in": "r²SCAN", "starting_structure": "a measured one, of the deuterated compound, from the Crystallography Open Database"}, "ground_state": {"method": "r²SCAN", "program": "dft", "energy_above_hull_meV_per_atom": 0, "magnetic_order": "none"}, "notes_on_the_results": {"notes": ["Of the 5.51 that the ions add to the mean permittivity, 1.04 comes from the vibration at 792 cm⁻¹ (kinetic energy 90% H), 0.99 from that at 325 cm⁻¹ (69% Li and 24% Al) and 0.82 from that at 831 cm⁻¹ (94% H). The lowest vibration that adds 0.1 or more is at 198 cm⁻¹ (65% Al and 30% Li), and adds 0.11. The polar vibrations' mean frequency, weighted by what each adds and taken over inverse squares, is 457 cm⁻¹.", "The lowest optical vibration's kinetic energy is 65% Al and 30% Li, and the highest one's 100% H.", "The structure's symmetry forbids piezoelectricity."]}, "run_times": {"this_property": ["r²SCAN DFPT Γ-point phonons, permittivity and Born charges with their ground state (20 atoms, 54 k-points, further k-points of its own for the field's response): 8 s on 16 vCPUs (AMD EPYC)."]}}